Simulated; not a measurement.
{"formula": "LaRu2Sn2", "space_group": "I4/mmm", "property": "Mössbauer parameters", "of": {"nucleus": "119Sn"}, "method": {"name": "r²SCAN", "program": "dft", "known_error": "In our tests its isomer shifts missed 27 measured ones by 0.12 mm/s on average, and its splittings were typically a quarter off, and too large for tin(II)."}, "notes": ["The parameters are for atoms at rest. Velocities are for the γ ray of 23.87 keV. The splitting has the sign of eQVzz, for the excited level's tabulated quadrupole moment Q of −132 mb (Stone, IAEA, INDC(NDS)-0833, 2021).", "The isomer shift is against CaSnO₃ or SnO₂, from the density at the nucleus by a straight line that is fitted to the measured shifts of 27 sites. How well it ranks similar crystals hasn't been tested.", "Spin–orbit coupling is left out, which can move the gradients at and beside Sn. In our tests it moved some heavy elements' by next to nothing, and Bi's in Bi₂Se₃ by over half."], "structure": {"cell": {"a": 4.568, "c": 10.695}, "sites": [["La", "2a", 0, 0, 0], ["Ru", "4d", 0, 0.5, 0.25], ["Sn", "4e", 0, 0, 0.3638]], "relaxed_in": "r²SCAN", "starting_structure": "a calculated one from the Alexandria database"}, "values": {"sites": {"Sn": {"isomer_shift_mm_per_s": 1.66, "quadrupole_splitting_mm_per_s": -1.0, "Vzz_1e21_V_per_m2": 12.0, "asymmetry": 0, "Vzz_axis": "along c"}}}, "ground_state": {"method": "r²SCAN", "program": "dft", "energy_above_hull_meV_per_atom": 65, "magnetic_order": "none"}, "notes_on_the_results": {"notes": ["By Löwdin's projections, Sn's valence shell holds 1.30 s and 2.82 p electrons, of which the p orbital along the axis of Vzz holds 0.89 electrons, and the two across it 0.97 each on average. These counts move charge from anions to cations, so they compare only between sites with like neighbours, and to about 0.03 electron. In our tests an imbalance of under 0.2 electron followed the gradient poorly. In a few test crystals an s electron was worth about +3.6 mm/s of shift, and a p electron −0.4."]}, "run_times": {"this_property": ["r²SCAN single point with electric field gradients (5 atoms, 3,888 k-points): 17 s on 16 vCPUs (Intel Xeon).", "r²SCAN single point with electric field gradients (5 atoms, 1,600 k-points): 24 s on 4 vCPUs (Intel Xeon).", "r²SCAN single point (5 atoms, 864 k-points): 30 s on 4 vCPUs (Intel Xeon).", "Together these used 8.1 vCPU-minutes."]}}